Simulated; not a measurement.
{"step": "Al(CH2CHCH2)(N(CH3)2)* → Al(CH2CHCH2)* + N(CH3)2*", "face": "Ni₂Al₃(10-11)", "about": "Part of a network of reactions for the thermal atomic layer deposition of Ni2Al3 on itself. The slab was cut from the crystal at rev-vdW-DF2's lattice (a = 4.023, c = 4.895 Å), and is 8.5 Å thick, with its lowest 56% of atoms held and Al outermost. In rev-vdW-DF2 it had the lowest surface energy of 27 endings of 9 low-index faces that aren't polar, each in its smallest cell, at chemical potentials midway between those of the film's equilibria with its two neighbouring solids. In rev-vdW-DF2's tests of this slab with Cl, CO and an adatom, a finer k-mesh than the energies' moved an energy of adsorption by up to 0.01 eV (0.9%), a wider cell (where the site was the same) by 0.01 eV (0.9%), and more held layers by 0.04 eV (2.9%), where the percentages are of those energies' mean size.", "method": "Plane-wave PAW DFT in our DFT code. rev-vdW-DF2 made the structures and vibrations, from starts that learned potentials proposed, and r²SCAN+rVV10, optB88-vdW and RPBE are single points on those structures. optB88-vdW is close kin to rev-vdW-DF2, so their agreement shows little, and RPBE has no dispersion, so it binds large fragments too weakly. A star marks what is adsorbed. Each fragment is alone in its cell on a clean face, where a film that grows is crowded and rough. Energies are electronic, with no zero-point energy unless they say so. The slab is Al60Ni30, with its lowest 50 atoms held, in a cell of 1.21 nm² by 27.5 Å, with a dipole correction. Its k-mesh is 2×2 shifted for structures and 3×3 for energies, which are extrapolated from a Gaussian smearing of 0.2 eV. Each energy had a search for lower electronic states. rev-vdW-DF2's also tested for a magnet, and the other methods have spin only where it found one. Wavenumbers are with the slab held still, so by the reduced mass the stretch of a bond to one of its atoms is too low, by up to about half where that atom is much the lighter. Reactants and products are each at their lowest found, and apart, from runs that aren't among those timed here. Atoms count as bonded within 1.22 times the sum of their covalent radii plus 0.1 Å, and hollows of different stacking aren't told apart.", "search": "The learned potential PET-MAD began 18 scans and 40 guesses with the bonds half made, and refined the lowest, which it also tried at 24 other places. Another learned potential climbed from 32 copies of the lowest tops. DFT tried 1 of the lowest paths, and a lower one may exist. Moves between sites and conformers are taken to be faster than the step. One calculator jumped between all these structures, which is the likely cause of any warning on its trajectory's energy.", "known_errors": ["Against 15 barriers of small molecules on Ru, Rh, Ir and NiAl, derived from measurements (three are those of functionals that match molecular beams, one of them RPBE), the mean absolute error was 0.41 eV (46% of the mean size) in rev-vdW-DF2, 0.50 (55%) in r²SCAN+rVV10, 0.35 (39%) in optB88-vdW and 0.16 (18%) in RPBE. On average rev-vdW-DF2 put the 7 from the gas 0.56 eV (77%) too low, the 5 splittings on the surface 0.29 eV (31%) too low and the 3 recombinations 0.28 eV (22%) too high. In rev-vdW-DF2, 29 differences between them of over 0.2 eV (0.87 on average) were 58% off, and 86% had the right sign. So rev-vdW-DF2 missed our pass mark (0.2 eV and 25%, with differences under 50% off and 85% right in sign). RPBE met it. Trends between faces are barely tested. No measured case had a halogen, a precursor or a large ligand, or was on Mo or a silicide.", "In all 26 whole reactions that were checked against tabulated enthalpies (of metal halides, carbonyls and RuO₄), all four methods put the way from the gaseous precursor to the film too far uphill, by a mean 1.6 to 1.9 eV a molecule (47% to 57% of the mean size). Their spread doesn't show this error, and how it's shared among the steps is unknown.", "A random 162 steps were searched again on PET-MAD alone, about three times as hard and from another seed. In rev-vdW-DF2 its top was over 0.1 eV lower (about 14% of a typical barrier) in 24, and that much higher in 11. Only 10 of the lower ones were converged saddles that lead to the products, and those were at most 0.5 eV lower.", "As a test of the program alone, VASP made r²SCAN+rVV10 single points on the same structures for 1099 steps of smaller fragments without spin. Its barriers differed from our DFT code's by a mean 0.004 eV (0.6% of their mean size), and by at most 0.03."], "outcome": "The top is a saddle that was converged on DFT's forces, with a negative curvature along its mode. DFT relaxations from its two sides gave the structures before and after it. Those could stop at 0.05 eV/Å, so either may be a shelf and no true minimum.", "top_above_the_reactants_eV": {"rev-vdW-DF2": 0.81, "r²SCAN+rVV10": 0.86, "optB88-vdW": 0.82, "RPBE": 0.77, "range": "0.09 eV, 11% of their mean size (0.05 eV without RPBE)"}, "reaction_energy_eV": {"rev-vdW-DF2": 0.23, "r²SCAN+rVV10": 0.34, "optB88-vdW": 0.25, "RPBE": 0.09, "range": "0.25 eV, 110% of their mean size (0.11 eV without RPBE)", "signs": "agree"}, "rates": {"about": "By transition-state theory, at kT/h over the highest in free energy of the top and the two sides, with no tunnelling, diffusion or count of equivalent paths. Where two fragments meet, a constant is per site, and is to be multiplied by both coverages. The adsorbate's atoms vibrate harmonically on a rigid slab, with imaginary modes and those under 50 cm⁻¹ raised to that, which understates the entropy of what is loosely bound.", "°C": [200, 300, 400], "forward": {"rev-vdW-DF2_zero_point_change_to_the_top_eV": -0.05, "rev-vdW-DF2_prefactor_over_the_top_at_300_°C_per_s": "9.8e+12", "log10_rate_constant_per_s": {"rev-vdW-DF2": [4.8, 6.3, 7.3], "r²SCAN+rVV10": [4.3, 5.8, 6.9], "optB88-vdW": [4.6, 6.1, 7.2], "RPBE": [5.2, 6.6, 7.6], "range": [0.9, 0.8, 0.7], "range_without_RPBE": [0.5, 0.5, 0.4]}}, "backward": {"rev-vdW-DF2_zero_point_change_to_the_top_eV": -0.03, "rev-vdW-DF2_prefactor_over_the_top_at_300_°C_per_s": "6.9e+12", "log10_rate_constant_per_s": {"rev-vdW-DF2": [6.9, 8.0, 8.7], "r²SCAN+rVV10": [7.5, 8.5, 9.2], "optB88-vdW": [7.0, 8.0, 8.8], "RPBE": [5.8, 7.0, 7.9], "range": [1.7, 1.5, 1.3], "range_without_RPBE": [0.6, 0.5, 0.5]}}}, "in_rev-vdW-DF2": {"apart": {"Al(CH2CHCH2)(N(CH3)2)*": "Al to 4 Al; C to 1 Al (×2); N to 1 Al", "Al(CH2CHCH2)*": "Al to 4 Al; C to 1 Al (×2)", "N(CH3)2*": "N to 2 Al"}, "along_the_path": {"before": {"eV_against_the_top_on_the_structures_mesh": -0.8, "parting_Al1–N14_Å": 1.99, "bonded": "Al to 4 Al; C to 1 Al (×2); N to 1 Al"}, "top": {"eV_against_the_top_on_the_structures_mesh": 0.0, "parting_Al1–N14_Å": 2.92, "bonded": "Al to 4 Al; C to 1 Al (×2); N to 1 Al"}, "after": {"eV_against_the_top_on_the_structures_mesh": -0.39, "parting_Al1–N14_Å": 3.55, "bonded": "Al to 4 Al; C to 1 Al (×2); N to 2 Al"}}, "at_the_top": {"bonds_to_the_slab_Å": {"Al1–Al(s)": [2.58, 2.64, 2.67, 2.78], "C2–Al(s)": [2.04], "C5–Al(s)": [2.17], "N14–Al(s)": [1.92]}, "own_bonds_Å": {"Al1–C5": 2.36, "C2–C5": 1.53, "Al1–C7": 1.97, "C5–C7": 1.53, "C10–N14": 1.46, "N14–C15": 1.46}, "bader_charge_e": "not given, as its basins were doubtful", "work_function_eV": {"clean": 3.87, "with_it": 3.69}, "largest_move_of_a_slab_atom_Å": 0.48, "wavenumbers_cm-1": "154i 88 101 117 131 145 157 171 200 237 247 257 271 282 312 384 478 527 587 602 624 816 897 917 943 986 1008 1026 1054 1064 1111 1116 1150 1204 1231 1357 1378 1381 1393 1400 1414 1431 1453 2853 2854 2869 2874 2890 2903 2914 2919 2952 2982 3045", "structure_Å": "Al1 0.00 0.00 1.89; C2 -0.20 -3.47 2.15; H3 -0.58 -4.17 2.92; H4 0.87 -3.30 2.39; C5 -0.94 -2.13 2.25; H6 -2.03 -2.29 2.30; C7 -0.48 -1.19 3.37; H8 0.33 -1.61 3.98; H9 -1.29 -0.82 4.01; C10 2.74 1.33 2.85; H11 3.61 1.87 3.25; H12 2.17 0.94 3.72; H13 3.10 0.46 2.28; N14 1.92 2.20 2.00; C15 1.44 3.32 2.80; H16 2.27 3.95 3.16; H17 0.76 3.96 2.22; H18 0.87 2.97 3.69; Al(s) -1.60 1.14 0.11; Al(s) 1.68 -0.85 -0.01; Al(s) 1.20 1.91 0.25; Al(s) -1.02 -1.61 0.14; Al(s) -0.24 -4.30 0.29"}}, "run_times": ["a search for a fragment's poses with the learned potential PET-MAD (108 atoms): 1,405 s on 16 vCPUs (AMD EPYC).", "a search for a step's saddles with the learned potential PET-MAD (108 atoms): 844 s on 16 vCPUs (Intel Xeon).", "rev-vdW-DF2 search for a saddle and its ends in our DFT code, with the learned potential PET-MAD choosing the steps (108 atoms): 697 s on 16 vCPUs (Intel Xeon).", "rev-vdW-DF2 relaxation of a slab in our DFT code (90 atoms): 31 s on 16 vCPUs (AMD EPYC).", "rev-vdW-DF2 single point on a slab in our DFT code, with a search for lower electronic states, 3 runs (90 to 108 atoms): 22 to 730 s each on 16 vCPUs (AMD EPYC, Intel Xeon).", "r²SCAN+rVV10 single point on a slab in our DFT code, with a search for lower electronic states, 2 runs (90 to 108 atoms): 209 to 253 s each on 16 vCPUs (Intel Xeon).", "optB88-vdW single point on a slab in our DFT code, with a search for lower electronic states, 2 runs (90 to 108 atoms): 123 s each on 16 vCPUs (Intel Xeon).", "RPBE single point on a slab in our DFT code, with a search for lower electronic states, 2 runs (90 to 108 atoms): 84 to 205 s each on 16 vCPUs (Intel Xeon).", "searches for saddles and their ends with a learned potential, and not DFT (108 atoms): 22 s on one shared H100.", "rev-vdW-DF2 force constants of an adsorbate by finite differences in our DFT code, 3 runs (108 atoms): 565 to 1,367 s each on 16 vCPUs (AMD EPYC, Intel Xeon)."]}